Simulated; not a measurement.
{"formula": "Ge2P2S6", "space_group": "Pc", "property": "relaxed structure and formation energy", "method": {"name": "r²SCAN+rVV10", "program": "dft", "known_error": "On layered crystals in our tests, it missed measured formation enthalpies by 0.08 eV per atom and volumes by 1.9% on average. Its competing phases and elements may have used one too. Put on one zero, their energies agreed within 0.13 meV per atom in nine of ten, but about one magnetic run in fifty ended in another state."}, "notes": ["A learned potential took the relaxation's first steps, and DFT finished it. No distortion of lower symmetry was looked for, except any that an order of spins or orbitals brings, so the crystal may be unstable against one.", "The hull is built from a list of measured and predicted phases of these elements, in the same method. Most of those were relaxed by a learned potential and then loosely by DFT, which in a few left the potential's cell as it was.", "A label such as Ge1 counts that element's sites, in the structure's order.", "The gap in r²SCAN+rVV10 is typically 20 to 30% too narrow, by our tests."], "values": {"formation_energy_eV_per_atom": -0.293, "energy_above_hull_meV_per_atom": 19, "cohesive_energy_eV_per_atom": 3.66, "band_gap_eV": 2.35, "gap_is_direct": false, "least_direct_gap_eV": 2.41, "density_g_per_cm3": 2.91, "volume_Å3_per_atom": 22.8, "magnetic_order": "none", "dimensions_of_bonding": 2, "is_polar": true, "nearest_neighbours_Å": {"P–S": 2.01, "Ge–S": 2.44}, "neighbours": {"Ge1 and Ge2": "4 S (3 at 2.44 to 2.55 and 1 at 3.04 to 3.14 Å) [GeS₄, all to one side, with angles of 73 to 158°; more S from 3.25 Å]", "P1 and P2": "3 S at 2.01 to 2.04 Å and 1 P at 2.23 Å", "S1, S3, S4 and S5": "1 P at 2.01 to 2.03 Å and 1 Ge at 2.44 to 2.54 Å (P–S–Ge 88 to 97°)", "S2 and S6": "1 P at 2.03 to 2.04 Å and 2 Ge (1 at 2.52 to 2.55 and 1 at 3.04 to 3.14 Å)"}, "shortest_distances_of_other_pairs_Å": {"Ge–P": 3.13}, "lowest_mixture_of_other_formulas": [{"formula": "GeS2", "space_group": "I-42d", "share_of_atoms": 0.6, "formation_energy_eV_per_atom": -0.399, "structure_is_from": "the Materials Project"}, {"formula": "PS", "space_group": "P2_1/c", "share_of_atoms": 0.4, "formation_energy_eV_per_atom": -0.182, "structure_is_by_analogy": true}], "energy_above_that_mixture_meV_per_atom": 19}, "structure": {"cell": {"a": 6.398, "b": 7.442, "c": 11.456, "beta": 123.29}, "sites": [["Ge", "2a", 0, 0.0947, 0], ["Ge", "2a", 0.4294, 0.3554, 0.4645], ["P", "2a", 0.8321, 0.1365, 0.2346], ["P", "2a", 0.8292, 0.3556, 0.3659], ["S", "2a", 0.0524, 0.4567, 0.8591], ["S", "2a", 0.2018, 0.0715, 0.3388], ["S", "2a", 0.4757, 0.4519, 0.276], ["S", "2a", 0.649, 0.0689, 0.7574], ["S", "2a", 0.6759, 0.2262, 0.0384], ["S", "2a", 0.9667, 0.2328, 0.5529]], "relaxed_in": "r²SCAN+rVV10", "before_relaxation": {"source": "a guess, made by putting other elements into another crystal's structure, and relaxing or resizing it with learned potentials", "space_group": "Pc", "cell": {"a": 6.477, "b": 7.641, "c": 11.705, "beta": 121.88}, "sites": [["Ge", "2a", 0, 0.0969, 0], ["Ge", "2a", 0.428, 0.3346, 0.4585], ["P", "2a", 0.8441, 0.1274, 0.2379], ["P", "2a", 0.8436, 0.3411, 0.3679], ["S", "2a", 0.0679, 0.4769, 0.8636], ["S", "2a", 0.2061, 0.0694, 0.3321], ["S", "2a", 0.5034, 0.4413, 0.2868], ["S", "2a", 0.6703, 0.0741, 0.7651], ["S", "2a", 0.687, 0.2109, 0.0469], ["S", "2a", 0.9796, 0.2181, 0.5481]]}}, "notes_on_the_results": {"notes": ["Through its 4 S, each Ge shares an edge with 1 P, and corners with 2 Ge (Ge–S–Ge 107 to 115°) and 2 P. Through its 3 S, each P shares an edge with 1 Ge, and corners with 2 Ge.", "The strongest bonds, judged by their lengths, form layers, and the shortest contact between those is Ge–S at 3.25 Å.", "The formation energy is relative to diamond Ge, black P (measured enthalpies usually start from red P or else from white P, which lies higher) and orthorhombic S₈.", "The PS in the mixture lies 24 meV per atom below a measured form, which is in space group C2/c (COD 2106562).", "Another structure of this formula, one built by analogy with a form of SnPS₃, in space group P2_1/c, whose strongest bonds, judged by their lengths, form a three-dimensional network, lies 12 meV per atom above the crystal.", "No moments survive from a start with parallel spins.", "The band gap is indirect, from the zone-boundary point k = (0.5, 0, 0) to a point near k = (0.5, 0.21, 0). At their nearest, the two edges' k-points lie 0.18 Å⁻¹ apart. The least direct gap lies at a point near k = (0.5, 0.08, 0). Here k is in the reciprocal axes of the conventional cell."]}, "run_times": {"relaxation_and_ground_state": ["The learned potential PET-MAD, first guess at the structure, which DFT may not use (20 atoms): 24 s on 4 vCPUs (AMD EPYC).", "r²SCAN+rVV10 single point (20 atoms, 24 k-points, spin-polarised): 14 s on 16 vCPUs (AMD EPYC).", "r²SCAN+rVV10 relaxation, 3 runs (20 atoms): from 15 s (90 k-points, 2 steps) to 23 s (24 k-points, 11 steps) on 16 vCPUs (AMD EPYC), summing to 56 s.", "r²SCAN+rVV10 single point with band energies, 3 runs (20 atoms, 24 k-points): from 11 s (bands at 9 k-points) to 24 s (bands at 75 k-points) on 16 vCPUs (AMD EPYC), summing to 48 s.", "Together these used 33 vCPU-minutes."]}}